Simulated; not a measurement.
{"formula": "Ca2AgZn5", "space_group": "Cmcm", "property": "optical response and colour of a metal", "method": {"name": "r²SCAN", "program": "dft", "known_error": "In our tests on 21 metals, its reflectance near 633 nm missed the measured one by 4 percentage points in the median, but by 19 to 28 in copper, TiN and AuAl₂, and in an earlier test by 38 in VN."}, "notes": ["The spectrum is that of independent particles, without local fields or spin–orbit coupling. The free electrons' damping isn't calculated, but taken as 0.1 eV. The transitions between bands are smeared by 0.1 eV, and their lifetimes, which would smooth peaks and dips, are left out.", "A reflectance is a flat surface's at normal incidence, and the colour is that of its mirror reflection in daylight. They and ε are means over polarisations. The film is free-standing and has that mean ε, and the sunlight is AM1.5G. The sphere is far smaller than the wavelength, and a value for a range is a mean over photon energy.", "The lowest plasmon is taken as the first energy at which ε₁ rises through zero with an ε₂ under 2, or under 5 if that zero is sharp. The strongest peak of energy loss can lie far higher. Over 8 eV ε₁ often grazes zero, so the plasmon can be many eV wide, and another zero could have counted. Its energy hasn't been tested against measurement."], "values": {"unscreened_plasma_energy_of_free_electrons_eV": 4.55, "least_unscreened_plasma_energy_over_polarisations_eV": 3.74, "polarisation_of_plasmon_and_onset": "along c", "lowest_plasmon_eV": 10.64, "interband_onset_eV": null, "reflectance_percent": {"450 nm": 73, "550 nm": 75, "633 nm": 77, "650 nm": 77}, "permittivity_at_633_nm": {"ε1": -17, "ε2": 14}, "interband_ε2": {"0.5 eV": 107, "0.75 eV": 76, "1 eV": 50, "1.25 eV": 33, "1.5 eV": 24, "2 eV": 13, "3 eV": 4.7, "5 eV": 3.9}, "plasmonic_quality_−ε1/ε2_at_633_nm": 1.2, "colour_CIELAB": {"L*": 89, "a*": 1, "b*": 2, "C*": 2}, "sunlight_absorbed_by_an_opaque_piece_percent": 24, "daylight_through_a_10_nm_film_percent": 30, "width_of_hyperbolic_range_eV": 0.0, "absorption_of_a_small_sphere_in_water_um2_per_um3": {"400 to 700 nm": 21, "700 to 1350 nm": 3.1}, "mean_interband_ε2_from_800_to_2500_nm": 54}, "structure": {"cell": {"a": 4.341, "b": 16.172, "c": 9.057}, "sites": [["Ca", "4a", 0, 0, 0], ["Ca", "4c", 0, 0.1996, 0.25], ["Ag", "4c", 0, 0.5568, 0.25], ["Zn", "4c", 0, 0.3956, 0.25], ["Zn", "8f", 0, 0.1842, 0.6114], ["Zn", "8f", 0, 0.3436, 0.518]], "relaxed_in": "r²SCAN", "starting_structure": "a calculated one from the Alexandria database"}, "ground_state": {"method": "r²SCAN", "program": "dft", "energy_above_hull_meV_per_atom": 23, "magnetic_order": "none"}, "notes_on_the_results": {"notes": ["The free electrons' plasma energy is 4.55 eV (4.8 along a, 3.7 along b and 5.0 along c). The plasmon is given for light polarised along c, where the crystal conducts best. With the transitions between bands, the lowest plasmon lies at 10.64 eV, where that polarisation's ε₁ rises through zero and ε₂, with the free electrons' part, is 0.70.", "Up to 8 eV, the mean ε₂ of the transitions between bands has a local peak of 5.6 at 3.6 eV. For light polarised along c, the ε₂ of the transitions between bands is already over 1 at 0.3 eV, the lowest energy that is looked at, so no onset is given. A clear window, in which it stays under 1 just above the plasmon, is looked for only where the plasmon lies under 5 eV.", "At 633 nm, by axis, ε is −13 + 19i along a, −17 + 14i along b and −21 + 8.4i along c. Depending on the polarisation, it reflects 68% along a, 75% along b and 86% along c, a contrast of 17 points by the unrounded values.", "The absorption of a small sphere of it in water has no strong, clear peak between 0.5 and 5 eV, but rises to 118 μm² per μm³ by 5 eV. The sphere's plasmon needs ε₁ near −3.5 and a small ε₂."]}, "run_times": {"this_property": ["r²SCAN single point with independent-particle optics (16 atoms, 240 k-points, 120-point k-mesh for the optics, 214 bands, k·p interpolation between the k-points): 75 s on 16 vCPUs (AMD EPYC)."]}}